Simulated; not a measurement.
{"fragment": "Al(CH3CH(CH2)CH3)F2", "formula": "AlC4H9F2", "abbreviations": {"CH3CH(CH2)CH3": "isobutyl, C4H9"}, "face": "NiAl(110)", "about": "Part of a network of reactions for the thermal atomic layer deposition of NiAl on itself. The slab was cut from the crystal at rev-vdW-DF2's lattice (a = 2.881 Å), and is 6.2 Å thick, with its lowest 50% of atoms held and Al and Ni outermost. In rev-vdW-DF2 it had the lowest surface energy of 8 endings of 5 low-index faces that aren't polar, each in its smallest cell, at chemical potentials midway between those of the film's equilibria with its two neighbouring solids. In rev-vdW-DF2's tests of this slab with Cl, CO and an adatom, a finer k-mesh than the energies' moved an energy of adsorption by up to 0.02 eV (1.2%), a wider cell (where the site was the same) by 0.01 eV (1.1%), and more held layers by 0.04 eV (2.9%), where the percentages are of those energies' mean size.", "method": "Plane-wave PAW DFT. rev-vdW-DF2 made the structures and vibrations, from starts that learned potentials proposed, and r²SCAN+rVV10, optB88-vdW and RPBE are single points on those structures. optB88-vdW is close kin to rev-vdW-DF2, so their agreement shows little, and RPBE has no dispersion, so it binds large fragments too weakly. A star marks what is adsorbed. Each fragment is alone in its cell on a clean face, where a film that grows is crowded and rough. Energies are electronic, with no zero-point energy unless they say so. The slab is Al32Ni32, with its lowest 32 atoms held, in a cell of 0.94 nm² by 25 Å, with a dipole correction. Its k-mesh is 2×2 shifted for structures and 3×3 for energies, which are extrapolated from a Gaussian smearing of 0.2 eV. Each energy had a search for lower electronic states. rev-vdW-DF2's also tested for a magnet, and the other methods have spin only where it found one. Free molecules and solids were relaxed in rev-vdW-DF2 too, in cells and meshes of their own, and each method has one cutoff for them and the slab. Atoms count as bonded within 1.22 times the sum of their covalent radii plus 0.1 Å, and hollows of different stacking aren't told apart. Wavenumbers are with the slab held still, so by the reduced mass the stretch of a bond to one of its atoms is too low, by up to about half where that atom is much the lighter.", "search": "The learned potential PET-MAD relaxed 112 starts, which were made by docking it at random sites. It then tried 96 changes to the lowest. Another learned potential relaxed 144 more starts. DFT relaxed 5 of the proposed structures.", "known_errors": ["Against 9 binding energies of H, O and small molecules on Ru, Rh and Ir, derived from measurements, the mean absolute error was 0.33 eV (29% of the mean size) in rev-vdW-DF2, 0.49 (43%) in r²SCAN+rVV10, 0.33 (29%) in optB88-vdW and 0.29 (25%) in RPBE. In rev-vdW-DF2, all of them were too strong. RPBE's error is mostly that of NH₃ and two alkanes, which it binds too weakly or not at all. In rev-vdW-DF2, 7 differences between them of over 0.2 eV (0.61 on average) were 25% off, and 100% had the right sign. So rev-vdW-DF2 missed our pass mark (0.2 eV and 25%, with differences under 50% off and 85% right in sign). Trends between faces are barely tested. No measured case had a halogen, a precursor or a large ligand, or was on Mo or a compound.", "In all 26 whole reactions that were checked against tabulated enthalpies (of metal halides, carbonyls and RuO₄), all four methods put the way from the gaseous precursor to the film too far uphill, by a mean 1.6 to 1.9 eV a molecule (47% to 57% of the mean size). Their spread doesn't show this error, and how it's shared among the steps is unknown.", "A random 75 early fragments were searched again, about three times as hard and from another seed. In rev-vdW-DF2 that found a state over 0.1 eV lower (3% of a mean formation energy) in 6 of them, by at most 0.8 eV. The larger ones among them had had about 50 to 65 starts on PET-MAD, where later ones have 112."], "adsorption_energy_eV": {"reaction": "Al(CH3CH(CH2)CH3)F2(g) → Al(CH3CH(CH2)CH3)F2*", "rev-vdW-DF2": -1.9, "r²SCAN+rVV10": -2.19, "optB88-vdW": -2.01, "RPBE": -0.88, "range": "1.31 eV, 75% of their mean size (0.29 eV without RPBE)", "signs": "agree"}, "formation_energy_eV": {"reaction": "Al(solid) + 4 CH4(g) + 2 HF(g) → Al(CH3CH(CH2)CH3)F2* + 4.5 H2(g)", "rev-vdW-DF2": -2.03, "r²SCAN+rVV10": -2.03, "optB88-vdW": -2.43, "RPBE": -0.28, "range": "2.15 eV, 127% of their mean size (0.40 eV without RPBE)", "signs": "agree"}, "desorption": {"about": "Whole, by detailed balance with an ideal gas, assuming that every collision sticks with no barrier, on 15 sites a nm². It may react sooner. The adsorbate's atoms vibrate harmonically on a rigid slab, with imaginary modes and those under 50 cm⁻¹ raised to that, which understates the entropy of what is loosely bound.", "°C": [200, 300, 400], "rev-vdW-DF2_zero_point_change_on_adsorbing_eV": -0.0, "free_energy_of_adsorption_at_10_Pa_eV": {"rev-vdW-DF2": [-0.5, -0.21, 0.07], "r²SCAN+rVV10": [-0.79, -0.5, -0.22], "optB88-vdW": [-0.6, -0.32, -0.04], "RPBE": [0.52, 0.81, 1.09]}, "log10_rate_constant_per_s": {"rev-vdW-DF2": [-1.4, 2.0, 4.3], "r²SCAN+rVV10": [-4.5, -0.6, 2.1], "optB88-vdW": [-2.6, 1.0, 3.5], "RPBE": [9.4, 10.9, 12.0], "range": [13.9, 11.5, 9.9], "range_without_RPBE": [3.1, 2.6, 2.2]}}, "in_rev-vdW-DF2": {"bonded": "Al to 2 Al and 1 Ni; F to 1 Al (×2)", "bonds_to_the_slab_Å": {"Al1–Ni(s)": [2.37], "Al1–Al(s)": [2.88, 2.89], "F15–Al(s)": [1.91], "F16–Al(s)": [1.92]}, "own_bonds_Å": {"Al1–C2": 1.96, "C2–C5": 1.54, "C5–C7": 1.53, "C5–C11": 1.53, "Al1–F15": 1.83, "Al1–F16": 1.82}, "bader_charge_e": -0.38, "bader_charges_e": {"Al1": 2.25, "C2": -0.68, "C5": 0.08, "C7": 0.03, "C11": 0.01, "F15": -0.95, "F16": -0.95}, "work_function_eV": {"clean": 4.89, "with_it": 4.68}, "d_band_centre_of_the_bonded_atoms_when_clean_eV": -1.53, "largest_move_of_a_slab_atom_Å": 0.16, "wavenumbers_cm-1": "25 36 62 82 96 122 153 191 202 228 239 266 281 324 356 382 420 479 495 649 667 801 894 934 940 990 1047 1140 1161 1178 1292 1296 1347 1365 1384 1427 1437 1447 1450 2766 2901 2913 2927 2941 2973 2989 2993 3001", "poses_and_their_eV_above_it_on_the_structures_mesh": [["Al to 2 Al and 1 Ni; F to 1 Al (×2)", 0.0], ["Al to 2 Al and 1 Ni; F to 1 Al (×2)", 0.07], ["Al to 2 Al and 1 Ni; F to 1 Al (×2)", 0.09]], "structure_Å": "Al1 0.00 0.00 2.08; C2 -0.95 0.70 3.64; H3 -0.37 0.49 4.56; H4 -1.89 0.12 3.73; C5 -1.26 2.21 3.57; H6 -1.71 2.42 2.57; C7 -2.32 2.62 4.60; H8 -1.95 2.44 5.62; H9 -2.56 3.70 4.51; H10 -3.25 2.05 4.47; C11 0.00 3.05 3.71; H12 -0.22 4.13 3.62; H13 0.48 2.88 4.69; H14 0.75 2.81 2.93; F15 1.80 0.32 2.03; F16 0.24 -1.81 2.05; Al(s) 2.10 0.30 0.14; Al(s) 0.38 -2.12 0.16; Ni(s) -0.46 0.31 -0.22"}, "run_times": ["a search for a fragment's poses with the learned potential PET-MAD (80 atoms): 492 s on 16 vCPUs (AMD EPYC).", "relaxations with a learned potential, and not DFT (80 atoms): 31 s on one shared H100.", "rev-vdW-DF2 relaxation of a slab, 6 runs (64 to 80 atoms): 23 to 875 s each on 16 vCPUs (AMD EPYC, Intel Xeon).", "rev-vdW-DF2 single point on a slab, with a search for lower electronic states, 3 runs (64 to 80 atoms): 12 to 195 s each on 16 vCPUs (AMD EPYC).", "r²SCAN+rVV10 single point on a slab, with a search for lower electronic states, 2 runs (64 to 80 atoms): 68 to 328 s each on 16 vCPUs (AMD EPYC, Intel Xeon).", "optB88-vdW single point on a slab, with a search for lower electronic states, 2 runs (64 to 80 atoms): 25 to 161 s each on 16 vCPUs (AMD EPYC, Intel Xeon).", "RPBE single point on a slab, with a search for lower electronic states, 2 runs (64 to 80 atoms): 17 to 102 s each on 16 vCPUs (AMD EPYC, Intel Xeon).", "rev-vdW-DF2 force constants of an adsorbate by finite differences in the DFT code, 3 runs (80 atoms): 287 to 1,078 s each on 16 vCPUs (AMD EPYC, Intel Xeon)."]}